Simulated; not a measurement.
{"step": "CH3C* → CH2C* + H*", "face": "HfSi(210)", "about": "Part of a network of reactions for the thermal atomic layer deposition of HfSi on itself. The slab was cut from the crystal at rev-vdW-DF2's lattice (a = 6.878, b = 3.778, c = 5.234 Å), and is 6.0 Å thick, with its lowest 42% of atoms held and Si outermost. In rev-vdW-DF2 it had the lowest surface energy of 39 endings of 9 low-index faces that aren't polar, each in its smallest cell, at chemical potentials midway between those of the film's equilibria with its two neighbouring solids. In rev-vdW-DF2's tests of this slab with Cl, CO and an adatom, a finer k-mesh than the energies' moved an energy of adsorption by up to 0.004 eV (0.2%), a wider cell (where the site was the same) by 0.009 eV (0.5%), and more held layers by 0.07 eV (4.1%), where the percentages are of those energies' mean size.", "method": "Plane-wave PAW DFT in our DFT code. rev-vdW-DF2 made the structures and vibrations, from starts that learned potentials proposed, and r²SCAN+rVV10, optB88-vdW and RPBE are single points on those structures. optB88-vdW is close kin to rev-vdW-DF2, so their agreement shows little, and RPBE has no dispersion, so it binds large fragments too weakly. A star marks what is adsorbed. Each fragment is alone in its cell on a clean face, where a film that grows is crowded and rough. Energies are electronic, with no zero-point energy unless they say so. The slab is Hf24Si24, with its lowest 20 atoms held, in a cell of 1.07 nm² by 22.5 Å, with a dipole correction. Its k-mesh is 2×2 shifted for structures and 3×3 for energies, which are extrapolated from a Gaussian smearing of 0.2 eV. Each energy had a search for lower electronic states. rev-vdW-DF2's also tested for a magnet, and the other methods have spin only where it found one. Wavenumbers are with the slab held still, so by the reduced mass the stretch of a bond to one of its atoms is too low, by up to about half where that atom is much the lighter. Reactants and products are each at their lowest found, and apart, from runs that aren't among those timed here. Atoms count as bonded within 1.22 times the sum of their covalent radii plus 0.1 Å, and hollows of different stacking aren't told apart.", "search": "The learned potential PET-MAD began 18 scans and 40 guesses with the bonds half made, and refined the lowest, which it also tried at 24 other places. Another learned potential climbed from 32 copies of the lowest tops. DFT tried 3 of the lowest paths, and a lower one may exist. Moves between sites and conformers are taken to be faster than the step. One calculator jumped between all these structures, which is the likely cause of any warning on its trajectory's energy.", "known_errors": ["Against 15 barriers of small molecules on Ru, Rh, Ir and NiAl, derived from measurements (three are those of functionals that match molecular beams, one of them RPBE), the mean absolute error was 0.41 eV (46% of the mean size) in rev-vdW-DF2, 0.50 (55%) in r²SCAN+rVV10, 0.35 (39%) in optB88-vdW and 0.16 (18%) in RPBE. On average rev-vdW-DF2 put the 7 from the gas 0.56 eV (77%) too low, the 5 splittings on the surface 0.29 eV (31%) too low and the 3 recombinations 0.28 eV (22%) too high. In rev-vdW-DF2, 29 differences between them of over 0.2 eV (0.87 on average) were 58% off, and 86% had the right sign. So rev-vdW-DF2 missed our pass mark (0.2 eV and 25%, with differences under 50% off and 85% right in sign). RPBE met it. Trends between faces are barely tested. No measured case had a halogen, a precursor or a large ligand, or was on Mo or a silicide.", "A random 162 steps were searched again on PET-MAD alone, about three times as hard and from another seed. In rev-vdW-DF2 its top was over 0.1 eV lower (about 14% of a typical barrier) in 24, and that much higher in 11. Only 10 of the lower ones were converged saddles that lead to the products, and those were at most 0.5 eV lower.", "As a test of the program alone, VASP made r²SCAN+rVV10 single points on the same structures for 1099 steps of smaller fragments without spin. Its barriers differed from our DFT code's by a mean 0.004 eV (0.6% of their mean size), and by at most 0.03."], "outcome": "The top is a saddle that was converged on DFT's forces, with a negative curvature along its mode. DFT relaxations from its two sides gave the structures before and after it. Those could stop at 0.05 eV/Å, so either may be a shelf and no true minimum.", "top_above_the_reactants_eV": {"rev-vdW-DF2": 0.57, "r²SCAN+rVV10": 0.62, "optB88-vdW": 0.61, "RPBE": 0.65, "range": "0.08 eV, 13% of their mean size (0.05 eV without RPBE)"}, "reaction_energy_eV": {"rev-vdW-DF2": 0.21, "r²SCAN+rVV10": 0.26, "optB88-vdW": 0.21, "RPBE": 0.3, "range": "0.09 eV, 37% of their mean size (0.05 eV without RPBE)", "signs": "agree"}, "rates": {"about": "By transition-state theory, at kT/h over the highest in free energy of the top and the two sides, with no tunnelling, diffusion or count of equivalent paths. Where two fragments meet, a constant is per site, and is to be multiplied by both coverages. The adsorbate's atoms vibrate harmonically on a rigid slab, with imaginary modes and those under 50 cm⁻¹ raised to that, which understates the entropy of what is loosely bound.", "°C": [200, 300, 400], "forward": {"rev-vdW-DF2_zero_point_change_to_the_top_eV": -0.14, "rev-vdW-DF2_prefactor_over_the_top_at_300_°C_per_s": "3.5e+12", "log10_rate_constant_per_s": {"rev-vdW-DF2": [7.9, 8.7, 9.3], "r²SCAN+rVV10": [7.3, 8.3, 8.9], "optB88-vdW": [7.5, 8.4, 9.1], "RPBE": [7.0, 8.0, 8.7], "range": [0.9, 0.7, 0.6], "range_without_RPBE": [0.6, 0.4, 0.4]}}, "backward": {"rev-vdW-DF2_zero_point_change_to_the_top_eV": -0.01, "rev-vdW-DF2_prefactor_over_the_top_at_300_°C_per_s": "5.4e+12", "log10_rate_constant_per_s": {"rev-vdW-DF2": [9.0, 9.7, 10.2], "r²SCAN+rVV10": [9.0, 9.7, 10.1], "optB88-vdW": [8.7, 9.4, 9.9], "RPBE": [9.2, 9.8, 10.3], "range": [0.5, 0.4, 0.4], "range_without_RPBE": [0.3, 0.3, 0.3]}}}, "in_rev-vdW-DF2": {"apart": {"CH3C*": "C to 2 Hf and 1 Si; C to 1 Hf", "CH2C*": "C to 2 Hf and 1 Si; C to 1 Hf", "H*": "H to 2 Hf"}, "along_the_path": {"before": {"eV_against_the_top_on_the_structures_mesh": -0.57, "parting_C2–H4_Å": 1.14, "bonded": "C to 2 Hf and 1 Si; C to 1 Hf; H to 1 Hf"}, "top": {"eV_against_the_top_on_the_structures_mesh": 0.0, "parting_C2–H4_Å": 1.65, "bonded": "C to 2 Hf and 1 Si; C to 1 Hf; H to 1 Hf"}, "after": {"eV_against_the_top_on_the_structures_mesh": -0.37, "parting_C2–H4_Å": 2.53, "bonded": "C to 2 Hf and 1 Si; C to 1 Hf; H to 2 Hf"}}, "at_the_top": {"bonds_to_the_slab_Å": {"C1–Si(s)": [1.88], "C1–Hf(s)": [2.18, 2.35], "C2–Hf(s)": [2.54], "H4–Hf(s)": [1.96]}, "own_bonds_Å": {"C1–C2": 1.42, "C2–H3": 1.1, "C2–H5": 1.1}, "bader_charge_e": -1.71, "bader_charges_e": {"C1": -1.36, "C2": -0.13, "H3": 0.03, "H4": -0.28, "H5": 0.03}, "work_function_eV": {"clean": 4.4, "with_it": 4.28}, "d_band_centre_of_the_bonded_atoms_when_clean_eV": 1.42, "largest_move_of_a_slab_atom_Å": 0.16, "wavenumbers_cm-1": "1003i 191 282 413 428 436 514 840 1000 1029 1236 1418 1457 2956 3021", "structure_Å": "C1 0.00 0.00 0.87; C2 -0.38 1.09 1.70; H3 0.37 1.73 2.18; H4 -1.28 2.16 0.82; H5 -1.29 0.98 2.29; Hf(s) -0.26 1.66 -0.77; Hf(s) -0.86 -1.57 -0.38; Si(s) 1.64 -0.48 0.07"}}, "run_times": ["a search for a fragment's poses with the learned potential PET-MAD (53 atoms): 99 s on 16 vCPUs (AMD EPYC).", "a search for a step's saddles with the learned potential PET-MAD (53 atoms): 281 s on 16 vCPUs (AMD EPYC).", "rev-vdW-DF2 search for a saddle and its ends in our DFT code, with the learned potential PET-MAD choosing the steps, 2 runs (53 atoms): 288 to 1,114 s each on 16 vCPUs (AMD EPYC, Intel Xeon).", "rev-vdW-DF2 relaxation of a slab in our DFT code (48 atoms): 69 s on 16 vCPUs (Intel Xeon).", "rev-vdW-DF2 single point on a slab in our DFT code, with a search for lower electronic states, 3 runs (48 to 53 atoms): 25 to 248 s each on 16 vCPUs (AMD EPYC, Intel Xeon).", "r²SCAN+rVV10 single point on a slab in our DFT code, with a search for lower electronic states, 2 runs (48 to 53 atoms): 90 to 103 s each on 16 vCPUs (AMD EPYC).", "optB88-vdW single point on a slab in our DFT code, with a search for lower electronic states, 2 runs (48 to 53 atoms): 50 to 75 s each on 16 vCPUs (AMD EPYC, Intel Xeon).", "RPBE single point on a slab in our DFT code, with a search for lower electronic states, 2 runs (48 to 53 atoms): 24 to 26 s each on 16 vCPUs (AMD EPYC).", "searches for saddles and their ends with a learned potential, and not DFT (53 atoms): 16 s on one shared H100.", "rev-vdW-DF2 force constants of an adsorbate by finite differences in our DFT code (53 atoms): 700 s on 16 vCPUs (Intel Xeon)."]}